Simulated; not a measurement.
{"formula": "Ag6ZnGa5", "space_group": "C2/m", "property": "orbital make-up of the electronic states", "method": {"name": "r²SCAN, with Löwdin's projections of the states", "program": "our DFT code", "known_error": "In our tests on 61 crystals, our DFT code and VASP agreed within 0.05 eV on a centre and 1 point on a share nine times in ten, but another choice of orbitals often changes a share by 10 to 60% of itself, and typically moves a centre by 0.1 eV, or by 0.3 for an early metal's d and 0.7 for a metal's p."}, "notes": ["Our DFT code projects the states on free atoms' orbitals, made orthogonal by Löwdin's method, and our own script averages over energy, so counts and shares are approximate.", "A shell's centre is the mean energy of the middle 80% of its filled states, over all its element's atoms, and its marks are the means around their 10% and 90% points. Its count includes its share of the bonds, so a formally empty shell has one too.", "In our tests against measurement (in arXiv:1505.05245 and arXiv:2007.11150), r²SCAN put the d states of Zn and Cd 1.6 to 3.2 eV too high.", "Energies are from the Fermi level, and states are counted down to −12 eV, or −17 for Zn 3d, Ga 4s and Ga 4p. A shell may have gaps between its marks, so its centre is a mean and needn't be a level. Weight in a distant band can pull a mark far out, and the centre too.", "Densities of states are of both spins, and are converged to about 5%, except beside narrow peaks and in dips. Those at the Fermi level are averaged over about 0.1 eV, so beside a steep edge they take in its tail.", "The rest of the states lies in shells that aren't named, such as most elements' outer s, or in no orbital, as between the atoms. Most metals' empty p shells aren't projected on, so their neighbours' counts and shares take in part of that weight."], "values": {"filled_shells": {"Ag 4d": {"electrons_per_atom": 9.8, "centre_eV": -5.35, "lower_mark_eV": -6.6, "upper_mark_eV": -4.0}, "Zn 3d": {"electrons_per_atom": 10.0, "centre_eV": -7.74, "lower_mark_eV": -7.9, "upper_mark_eV": -7.0}, "Ga 4s": {"electrons_per_atom": 1.3, "centre_eV": -6.1, "lower_mark_eV": -9.8, "upper_mark_eV": -1.3}, "Ga 4p": {"electrons_per_atom": 2.3, "centre_eV": -3.89, "lower_mark_eV": -8.2, "upper_mark_eV": -0.6}}, "states_at_the_fermi_level_per_eV_per_atom": 0.31, "mean_states_per_eV_per_atom_in_ranges_from_the_fermi_level": {"−1.5 to 0 eV": 0.32, "−0.3 to 0 eV": 0.32, "0 to 0.3 eV": 0.3, "0 to 1.5 eV": 0.3}, "shares_at_the_fermi_level_percent": {"Ga 4p": 49, "Ga 4s": 16, "Ag 4d": 10, "the rest": 26}, "states_at_the_fermi_level_per_eV_per_atom_of_its_element": {"Ag 4d": 0.061, "Zn 3d": 0.008, "Ga 4s": 0.12, "Ga 4p": 0.36}}, "structure": {"cell": {"a": 9.197, "b": 8.625, "c": 5.231, "beta": 103.03}, "sites": [["Ag", "4i", 0.2483, 0, 0.7539], ["Ag", "8j", 0.2475, 0.1659, 0.25], ["Zn", "2a", 0, 0, 0], ["Ga", "2d", 0, 0.5, 0.5], ["Ga", "4g", 0, 0.3314, 0], ["Ga", "4h", 0, 0.1668, 0.5]], "relaxed_in": "r²SCAN", "starting_structure": "a calculated one from the Alexandria database"}, "ground_state": {"method": "r²SCAN", "program": "our DFT code", "energy_above_hull_meV_per_atom": 64, "magnetic_order": "none"}, "notes_on_the_results": {"notes": ["Within 1.5 eV of the Fermi level the density of states, per eV and atom and averaged over about 0.1 eV, is highest (0.35) at −0.95 eV. Within 1.5 eV of the Fermi level it is lowest (0.28) at +1.20 eV."]}, "run_times": {"this_property": ["Our DFT code, r²SCAN single point with density of states (12 atoms, 252 k-points, 1,573-point k-mesh for the density of states): 62 s on 16 vCPUs (AMD EPYC)."]}}